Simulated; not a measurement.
{"formula": "Ni5SnSb", "space_group": "P4/mmm", "property": "orbital make-up of the electronic states", "method": {"name": "r²SCAN, with Löwdin's projections of the states", "program": "our DFT code", "known_error": "In our tests on 61 crystals, our DFT code and VASP agreed within 0.05 eV on a centre and 1 point on a share nine times in ten, but another choice of orbitals often changes a share by 10 to 60% of itself, and typically moves a centre by 0.1 eV, or by 0.3 for an early metal's d and 0.7 for a metal's p."}, "notes": ["Our DFT code projects the states on free atoms' orbitals, made orthogonal by Löwdin's method, and our own script averages over energy, so counts and shares are approximate.", "A shell's centre is the mean energy of the middle 80% of its filled states, over all its element's atoms, and its marks are the means around their 10% and 90% points. Its count includes its share of the bonds, so a formally empty shell has one too.", "Energies are from the Fermi level, and states are counted down to −12 eV, or −17 for Sn 5s, Sn 5p, Sb 5s and Sb 5p. A shell may have gaps between its marks, so its centre is a mean and needn't be a level. Weight in a distant band can pull a mark far out, and the centre too.", "Densities of states are of both spins, and are converged to about 5%, except beside narrow peaks and in dips. Those at the Fermi level are averaged over about 0.1 eV, so beside a steep edge they take in its tail.", "The rest of the states lies in shells that aren't named, such as most elements' outer s, or in no orbital, as between the atoms. Most metals' empty p shells aren't projected on, so their neighbours' counts and shares take in part of that weight.", "These states are calculated without spin–orbit coupling, which would split Sb 5p and Sn 5p."], "structure": {"cell": {"a": 3.716, "c": 7.037}, "sites": [["Ni", "1a", 0, 0, 0], ["Ni", "4i", 0, 0.5, 0.2564], ["Sn", "1c", 0.5, 0.5, 0], ["Sb", "1b", 0, 0, 0.5]], "relaxed_in": "r²SCAN", "starting_structure": "a calculated one from the Open Quantum Materials Database"}, "values": {"filled_shells": {"Ni 3d": {"electrons_per_atom": 9.0, "centre_eV": -1.99, "lower_mark_eV": -3.7, "upper_mark_eV": -0.9}, "Sn 5s": {"electrons_per_atom": 1.4, "centre_eV": -8.98, "lower_mark_eV": -10.6, "upper_mark_eV": -4.0}, "Sn 5p": {"electrons_per_atom": 3.1, "centre_eV": -4.66, "lower_mark_eV": -7.1, "upper_mark_eV": -2.0}, "Sb 5s": {"electrons_per_atom": 1.6, "centre_eV": -10.67, "lower_mark_eV": -11.9, "upper_mark_eV": -6.2}, "Sb 5p": {"electrons_per_atom": 3.7, "centre_eV": -4.43, "lower_mark_eV": -6.4, "upper_mark_eV": -1.6}}, "states_at_the_fermi_level_per_eV_per_atom": 0.5, "mean_states_per_eV_per_atom_in_ranges_from_the_fermi_level": {"−1.5 to 0 eV": 1.62, "−0.3 to 0 eV": 0.35, "0 to 0.3 eV": 0.66, "0 to 1.5 eV": 0.48}, "shares_at_the_fermi_level_percent": {"Ni 3d": 72, "Sn 5p": 11, "Sb 5p": 6, "Sb 5s": 2, "the rest": 9}, "states_at_the_fermi_level_per_eV_per_atom_of_its_element": {"Ni 3d": 0.5, "Sn 5s": 0.017, "Sn 5p": 0.37, "Sb 5s": 0.065, "Sb 5p": 0.2}}, "ground_state": {"method": "r²SCAN", "program": "our DFT code", "energy_above_hull_meV_per_atom": 61, "magnetic_order": "none"}, "notes_on_the_results": {"notes": ["Within 1.5 eV of the Fermi level the density of states, per eV and atom and averaged over about 0.1 eV, is highest (3.87) at −1.40 eV. It stays above half of that from −2.12 to −0.93 eV, which reaches beyond those 1.5 eV. Within 1.5 eV of the Fermi level it is lowest (0.25) at the upper end of that range."]}, "run_times": {"this_property": ["Our DFT code, r²SCAN single point with density of states (7 atoms, 500 k-points, 3,240-point k-mesh for the density of states): 52 s on 4 vCPUs (AMD EPYC)."]}}